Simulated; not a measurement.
{"formula": "Ca3Hg2In", "space_group": "P4/mmm", "property": "orbital make-up of the electronic states", "method": {"name": "r²SCAN, with Löwdin's projections of the states", "program": "our DFT code", "known_error": "In our tests on 61 crystals, our DFT code and VASP agreed within 0.05 eV on a centre and 1 point on a share nine times in ten, but another choice of orbitals often changes a share by 10 to 60% of itself, and typically moves a centre by 0.1 eV, or by 0.3 for an early metal's d and 0.7 for a metal's p."}, "notes": ["Our DFT code projects the states on free atoms' orbitals, made orthogonal by Löwdin's method, and our own script averages over energy, so counts and shares are approximate.", "A shell's centre is the mean energy of the middle 80% of its filled states, over all its element's atoms, and its marks are the means around their 10% and 90% points. Its count includes its share of the bonds, so a formally empty shell has one too.", "Energies are from the Fermi level, and states are counted down to −17 eV. A shell may have gaps between its marks, so its centre is a mean and needn't be a level. Weight in a distant band can pull a mark far out, and the centre too.", "Densities of states are of both spins, and are converged to about 5%, except beside narrow peaks and in dips. Those at the Fermi level are averaged over about 0.1 eV, so beside a steep edge they take in its tail.", "The rest of the states lies in shells that aren't named, such as most elements' outer s, or in no orbital, as between the atoms. Most metals' empty p shells aren't projected on, so their neighbours' counts and shares take in part of that weight.", "The empty d shell of Ca is projected on for the shares, and not for the counts.", "The d shell of Ca is wide enough to take in part of the neighbours' states, so its weight at the Fermi level can be too high.", "These states are calculated without spin–orbit coupling, which would split Hg 5d and In 5p."], "values": {"filled_shells": {"Hg 5d": {"electrons_per_atom": 10.0, "centre_eV": -7.57, "lower_mark_eV": -7.8, "upper_mark_eV": -7.3}, "In 5s": {"electrons_per_atom": 1.6, "centre_eV": -5.18, "lower_mark_eV": -6.8, "upper_mark_eV": -2.3}, "In 5p": {"electrons_per_atom": 3.0, "centre_eV": -1.45, "lower_mark_eV": -4.3, "upper_mark_eV": -0.4}}, "states_at_the_fermi_level_per_eV_per_atom": 0.47, "mean_states_per_eV_per_atom_in_ranges_from_the_fermi_level": {"−1.5 to 0 eV": 0.58, "−0.3 to 0 eV": 0.47, "0 to 0.3 eV": 0.44, "0 to 1.5 eV": 0.46}, "shares_at_the_fermi_level_percent": {"Ca 3d": 46, "In 5p": 17, "In 5s": 2, "Hg 5d": 1, "the rest": 34}, "states_at_the_fermi_level_per_eV_per_atom_of_its_element": {"Ca 3d": 0.43, "Hg 5d": 0.011, "In 5s": 0.05, "In 5p": 0.48}}, "structure": {"cell": {"a": 3.773, "c": 11.429}, "sites": [["Ca", "1a", 0, 0, 0], ["Ca", "2g", 0, 0, 0.3242], ["Hg", "2h", 0.5, 0.5, 0.1661], ["In", "1d", 0.5, 0.5, 0.5]], "relaxed_in": "r²SCAN", "starting_structure": "a calculated one from the Open Quantum Materials Database"}, "ground_state": {"method": "r²SCAN", "program": "our DFT code", "energy_above_hull_meV_per_atom": 0, "magnetic_order": "none"}, "notes_on_the_results": {"notes": ["Within 1.5 eV of the Fermi level the density of states, per eV and atom and averaged over about 0.1 eV, is highest (0.75) at −0.75 eV. Within 1.5 eV of the Fermi level it is lowest (0.37) at the lower end of that range."]}, "run_times": {"this_property": ["Our DFT code, r²SCAN single point with density of states, 2 runs (6 atoms, 300 k-points, 1,734-point k-mesh for the density of states): 45 to 46 s each on 4 vCPUs (Intel Xeon).", "Of these, the runs added for the analysis of the shells (methods run: r²SCAN) used 3.0 vCPU-minutes.", "Of these, the runs added for the analysis of the Fermi level (methods run: r²SCAN) used 3.1 vCPU-minutes.", "A calculation may also rest on runs that weren't added for it."]}}